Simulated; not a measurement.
{"formula": "CsMnPO3F3", "space_group": "C222_1", "property": "a calculation that gave no result", "of": {"calculation": "magnetocrystalline anisotropy", "settings": {"functional": "r2SCAN", "self-consistent": false}}, "method": {"name": "magnetocrystalline anisotropy, for the crystal as relaxed in r²SCAN+U (U = 1.7 eV on Mn)", "program": "dft"}, "notes": ["The remaining notes are on the crystal's structure and ground state.", "A real form can lie above another if it is made at high pressure or temperature. DFT can also misrank two forms, as r²SCAN puts rutile above anatase, and hcp Co above bcc.", "In our tests on oxides, the gap in r²SCAN with a U missed measured ones by 0.5 eV on average, and was about as often too wide as too narrow.", "r²SCAN+U can choose the wrong magnetic order, or give one to a crystal that really has none."], "caution": "The crystal's structure or ground state is in some doubt; see the notes after the results.", "structure": {"cell": {"a": 9.795, "b": 11.626, "c": 10.031}, "sites": [["Cs", "4a", 0.2324, 0, 0], ["Cs", "4b", 0, 0.7227, 0.25], ["Mn", "8c", 0.1284, 0.3667, 0.1225], ["P", "8c", 0.1333, 0.2142, 0.3905], ["O", "8c", 0.0348, 0.3027, 0.4508], ["O", "8c", 0.1525, 0.2254, 0.2415], ["O", "8c", 0.2362, 0.2853, 0.9691], ["F", "4a", 0.6016, 0, 0], ["F", "4b", 0, 0.452, 0.25], ["F", "8c", 0.0618, 0.096, 0.4142], ["F", "8c", 0.2238, 0.0713, 0.7009]], "relaxed_in": "r²SCAN+U (U = 1.7 eV on Mn)", "starting_structure": "a measured one from the Crystallography Open Database"}, "ground_state": {"method": "r²SCAN+U", "program": "dft", "energy_above_hull_meV_per_atom": 7, "magnetic_order": "antiferromagnetic"}, "notes_on_the_results": {"notes": ["The anisotropy is not settled, since the spins' response to spin–orbit coupling comes out unstable. An unstable response may be the method's fault, or the calculated collinear order may be no minimum.", "The remaining notes are on the crystal's structure and ground state.", "The crystal lies 7 meV per atom above another structure of this formula, a measured one (COD 7022086) in space group P2_1."]}, "run_times": {"this_calculation": ["r²SCAN single point with force-theorem magnetic anisotropy, stopped by an error, 3 runs (36 atoms, 3×3×3 k-mesh, spin-polarised): 3.0 to 4.0 min each on 16 vCPUs (AMD EPYC), summing to 10 min."]}}